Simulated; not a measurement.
{"formula": "Na2Te", "space_group": "Fm-3m", "property": "Bader charges", "method": {"name": "r²SCAN+rVV10, with Bader's analysis of the density", "program": "our DFT code", "known_error": "In our tests on over 100 crystals, our DFT code's and VASP's mean charges of an element differed by 0.01 e in the median, and by about 0.3 e at most, in perchlorates, where our DFT code's match a calculation with all the electrons."}, "notes": ["A Bader charge is not an oxidation state: in a salt it's usually smaller, and in an alloy it also counts how the atoms share the space.", "Our own script averages the atoms' charges, and gives any maximum of the density on a bond between two like atoms of a non-metal or metalloid to those atoms.", "The values leave out spin–orbit coupling.", "The remaining notes are on the crystal's structure and ground state.", "The gap in r²SCAN+rVV10 is typically 20 to 30% too narrow, by our tests.", "With spin–orbit coupling a gap in r²SCAN+rVV10 is usually too narrow, so it needn't be nearer the real one than the gap without."], "caution": "The crystal's structure or ground state is in some doubt; see the notes after the results.", "structure": {"cell": {"a": 7.24}, "sites": [["Na", "8c", 0.25, 0.25, 0.25], ["Te", "4a", 0, 0, 0]], "relaxed_in": "r²SCAN+rVV10", "starting_structure": "a measured one from the Crystallography Open Database"}, "values": {"mean_charges_e": {"Na": 0.82, "Te": -1.65}, "mean_basin_volumes_Å3": {"Na": 11.1, "Te": 71.2}}, "ground_state": {"method": "r²SCAN+rVV10", "program": "our DFT code", "energy_above_hull_meV_per_atom": 0, "magnetic_order": "none"}, "notes_on_the_results": {"notes": ["The remaining notes are on the crystal's structure and ground state.", "Learned potentials relaxed some other structures of this formula and put them higher, and DFT didn't calculate them, so one may still be lower."]}, "run_times": {"this_property": ["Our DFT code, r²SCAN+rVV10 single point with Bader charges (3 atoms, 432 k-points): 5 s on 4 vCPUs (AMD EPYC)."]}}